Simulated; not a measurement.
{"material": "perovskite SrTiO₃ with 1 Ba for Sr in 4 formula units, as a (110) film at +2% biaxial strain", "wanted": "its permittivity, soft modes and gap, as a capacitor's dielectric", "series": ["perovskite SrTiO₃ with 1 Ba for Sr in 4 formula units, as a (hkl) film at +2% biaxial strain: the film's plane changes", "perovskite SrTiO₃ with n times 1 Ba for Sr, with its cations in a quasi-random order, as a (110) film at +2% biaxial strain: the share changes", "perovskite SrTiO₃ with 1 Ba for Sr in 4 formula units, as a (110) film under biaxial strain: the strain changes", "perovskite SrTiO₃ with n times 1 Ba for Sr, in the lowest arrangement found, as a (110) film at +2% biaxial strain: the share changes"], "method": "Plane-wave PAW DFT in VASP 6.6.1 (a patched build, r10), at 0 K and without spin, in a neutral periodic cell, Sr₃BaTi₄O₁₂. It has a cutoff of 600 eV, mostly the GW potentials, a correction for Pulay stress, and 16 k-points, moved a quarter of a step off Γ. The learned potential PET-MAD searched for distortions from 33 shaken starts, and PBEsol relaxed its lowest 2 minima and went on from the lowest. Each functional relaxed the atoms and the lattice itself, and went on downhill wherever a vibration at Γ was unstable, alone or with a strain, whose stiffness was taken from the learned potential. So only distortions with this cell's period were tried. The film is a bulk cell with no surfaces, which can stretch and shear out of its plane. Its strain is counted from the stress-free cell's lattice in the same functional, made cubic at its own volume, and is positive in tension. Force constants are by central differences: along all 57 directions in PBEsol, and along the soft and polar ones (13 in r²SCAN+rVV10 and 11 in the LDA) in the others, with PBEsol's between the rest. Optical permittivities and Born charges are by perturbation theory, which VASP doesn't have for meta-GGAs. So each permittivity that is labelled r²SCAN+rVV10 has that functional's structure and forces, but PBEsol's optical part and Born charges on that structure. For fields of 1 MV/cm, the atoms are relaxed at fixed strain under the field's forces on their zero-field Born charges, with the symmetry that the field leaves. Gaps are on a finer mesh through Γ. A hybrid's is for the r²SCAN+rVV10 structure, as PBEsol's gap there plus the hybrid's change from it on a coarse mesh. The dielectric-dependent hybrid is PBE0 with its share of exact exchange set to 1 over PBEsol's mean optical permittivity there.", "definitions": "Permittivities are relative and at fixed strain, for one domain with classical ions at 0 K, and have no part from moving walls, hopping defects or carriers. a, b and c are the conventional axes of the ideal perovskite structure, as this cell deforms them. Where it shears them, values along a, b and c are along the three perpendicular directions that lie nearest to them. A mean is a third of the trace. A numerical range is for every force constant being 0.1 eV/Å² stiffer or softer, and a permittivity is given as over a value where a direction that carries a dipole is too flat to resolve. The permittivity between two fields is the change in electric displacement over the change in field, each applied to the relaxed cell. An axis's soft mode is the lowest transverse vibration that gives at least a tenth of the ions' permittivity along it, or else the one that gives most. Where several give about a tenth, a slight change in the forces can change which that is. Even with no strain, a film's plane can split equal vibrations, and so their share. A negative frequency is an imaginary one. A polar distortion is one that allows a polarisation which the ions on their ideal sites wouldn't, and may be only a dopant's off-centring. Shifts are from the nearest ideal sites, less the anions' mean shift. Their polarisation has no part from the electrons, and includes that of the atoms that move around a dopant or vacancy, which isn't ferroelectricity. Space groups hold within 0.012 Å, and coordinations are Hoppe's effective ones. A cell's framework is the bonds of the cations on Ti's sites, up to 1.3 times each one's mean length. The cell counts as its phase while it keeps most of the ideal framework's bonds, gains few others, and keeps roughly its shape, so it may be tilted, distorted, or rebuilt around a dopant.", "known_errors": ["Against measurements, where the first method is judged by marks that were set beforehand. In these checks alone, a cell with any polar distortion counts as having a 1/ε of 0, since none of the measured crystals is ferroelectric.", "1/ε of titanates and KTaO₃ at room temperature, in r²SCAN+rVV10, PBEsol and the LDA: 5 values are off by a mean 46%, 61% and 32%, or with signs −43%, −61% and −12% (mark 20%). That misses. Scored again afterwards, with each polar cell's own permittivity: 5 values are off by a mean 36%, 42% and 32%, or with signs −33%, −41% and −12%.", "1/ε of rutile, titanates and BaZrO₃ under 50 K, in r²SCAN+rVV10, PBEsol and the LDA: 6 values are off by a mean 32%, 49% and 31%, or with signs −27%, −49% and −2.7% (mark 20%). That misses.", "1/ε between undoped oxides or their axes, in r²SCAN+rVV10, PBEsol and the LDA: 20 changes are off by 23%, 24% and 26% of their mean size (mark 50%); the sign is right in 20, 20 and 20 of 20 (mark 80%). That passes. Scored again afterwards, with each polar cell's own permittivity: 20 changes are off by 24%, 26% and 26% of their mean size; the sign is right in 20, 19 and 20 of 20.", "1/ε with doping or alloying, in rutile, perovskites and MgO, where Al in rutile has only a sign, in r²SCAN+rVV10, PBEsol and the LDA: 7 changes are off by 132%, 122% and 136% of their mean size (mark 50%); the sign is right in 8, 5 and 7 of 10 (mark 80%). That misses. Scored again afterwards, with each polar cell's own permittivity: 7 changes are off by 62%, 72% and 63% of their mean size; the sign is right in 8, 6 and 7 of 10.", "Whether a crystal, alloy or strained film is ferroelectric when cold, in r²SCAN+rVV10, PBEsol and the LDA: it's right in 17, 15 and 17 of 19 (mark 80%). That passes.", "Anatase's soft mode under strain, with no measurement on strained rutile, in r²SCAN+rVV10, PBEsol and the LDA: 3 changes are off by 113%, 121% and 62% of their mean size (mark 50%); the sign is right in 3, 3 and 3 of 3 (mark 100%). That misses.", "SrTiO₃'s permittivity between ±1 MV/cm at room temperature, from a fit that is probably extrapolated, and which of two directions in rutile a field lowers more, in r²SCAN+rVV10, PBEsol and the LDA: 1 value is off by 39%, 54% and 17%, or with signs 39%, 54% and 17% (mark 30%); the sign is right in 1, 1 and 1 of 1 (mark 100%). That misses.", "Undoped oxides' soft modes at room temperature, in r²SCAN+rVV10, PBEsol and the LDA: 11 values are off by a mean 17%, 27% and 15%, or with signs −14%, −27% and −9% (mark 15%). That misses.", "Lattice constants from rutile to RuO₂, IrO₂ and SnO₂, in r²SCAN+rVV10, PBEsol and the LDA: 6 changes are off by 10%, 17% and 16% of their mean size (mark 20%); the sign is right in 6, 6 and 6 of 6 (mark 100%). That passes.", "Undoped oxides' lattice constants at room temperature, in r²SCAN+rVV10, PBEsol and the LDA: 12 values are off by a mean 0.2%, 0.3% and 1.2%, or with signs −0.2%, −0.3% and −1.2% (mark 0.5%). That passes.", "Undoped oxides' optical permittivity, which for the first method is PBEsol's on its structure, in r²SCAN+rVV10, PBEsol and the LDA: 7 values are off by a mean 15%, 16% and 15%, or with signs 15%, 16% and 15% (mark 10%). That misses.", "Undoped oxides' gaps, mostly optical ones, in HSE06, the dielectric-dependent hybrid, r²SCAN+rVV10, PBEsol and the LDA: 18 values are off by a mean 8%, 6%, 29%, 42% and 40%, or with signs −2.6%, 3.0%, −29%, −42% and −40% (mark 10%); 11 changes are off by 38%, 20%, 38%, 48% and 43% of their mean size (mark 50%); the sign is right in 10, 11, 10, 9 and 10 of 11 (mark 80%). That passes.", "Undoped SrTiO₃ is slightly ferroelectric here in r²SCAN+rVV10 and PBEsol, but not in the LDA, so a change that undoes this can raise its permittivity. The real crystal isn't polar even when cold, because of its ions' quantum motion, which is left out here.", "A ferroelectric cell's permittivity is that of one frozen domain. So a dopant or strain that makes it more polar can lower it here, and yet raise it at room temperature, by bringing the Curie point nearer. No such permittivity has a check against measurements.", "A finer k-mesh moved a soft mode's force constant by up to 0.1 eV/Å² in rutile, anatase and SrTiO₃, which is about 3% of a permittivity of 100, and 30% of one of 1,000. Equivalent axes can differ by as much. Four cases were repeated whole on finer meshes, which moved their gaps by under 1%.", "In the first 63 repeats in Quantum ESPRESSO, with other potentials, PBEsol's 1/ε differed by a median 3%. Soft crystals differed more: KTaO₃'s permittivity was about 330 here and 2,500 there, and BaO's 109 and 75.", "A doped cell is one arrangement, and not an average over them. So the arrangement, and the cell's shape, can decide the sign of a change, and of a trend with the share.", "The learned potential slightly favours polar forms. Of the first 135 cells that were searched again from another seed, two ended lower, by 1 and 4 meV per formula unit. "], "doubts": ["Some of these results are doubtful; see the notes after them."], "static_permittivity_normal_to_the_film": {"r²SCAN+rVV10": 95.9, "PBEsol": 99.2, "LDA": 178}, "static_permittivity_along_a_b_c": {"r²SCAN+rVV10": [97.7, 97.7, 55.2], "PBEsol": [102, 102, 59.3], "LDA": [213, 213, 68.9]}, "mean_static_permittivity": {"r²SCAN+rVV10": 83.5, "PBEsol": 87.7, "LDA": 165}, "principal_static_permittivities": {"r²SCAN+rVV10": [39.8, 95.9, 115], "PBEsol": [41.2, 99.2, 123], "LDA": [53.0, 178, 264]}, "optical_permittivity_along_a_b_c": {"PBEsol on the r²SCAN+rVV10 structure": [5.97, 5.97, 5.67], "PBEsol": [5.95, 5.95, 5.65], "LDA": [6.19, 6.19, 5.81]}, "normal to the film": {"static_permittivity's_numerical_range": {"r²SCAN+rVV10": [92.4, 99.9], "PBEsol": [94.9, 108], "LDA": [163, "no upper bound"]}, "permittivity_between_fields_of_±1_MV_per_cm": {"r²SCAN+rVV10": 283, "PBEsol": 293, "LDA": 235}, "polarisation_gained_in_each_field_uC_per_cm2": {"r²SCAN+rVV10": [24.96, 24.96], "PBEsol": [25.86, 25.86], "LDA": [20.75, 20.75]}, "energy_stored_in_each_field_J_per_cm3": {"r²SCAN+rVV10": [12.35, 12.35], "PBEsol": [12.5, 12.5], "LDA": [7.91, 7.91]}}, "soft_mode_along_a_b_c_per_cm": {"r²SCAN+rVV10": [133, 133, 96], "PBEsol": [87, 87, 87], "LDA": [78, 78, 78]}, "its_share_of_the_ions'_permittivity": {"r²SCAN+rVV10": [0.12, 0.12, 0.13], "PBEsol": [0.13, 0.13, 0.22], "LDA": [0.41, 0.41, 0.31]}, "the_cell's_lowest_and_highest_optical_vibration_per_cm": {"PBEsol": [45, 795]}, "gap_eV": {"r²SCAN+rVV10": 2.52, "PBEsol": 2.15, "LDA": 1.94, "HSE06": 3.64, "dielectric-dependent hybrid": 3.66}, "dielectric-dependent_hybrid's_share_of_exact_exchange": 0.17, "space_group": {"r²SCAN+rVV10": "Pm, with a polar distortion", "PBEsol": "Pm, with a polar distortion", "LDA": "Pm, with a polar distortion"}, "a_b_c_A": {"r²SCAN+rVV10": [3.944, 3.944, 4.003], "PBEsol": [3.937, 3.937, 3.996], "LDA": [3.896, 3.896, 3.957]}, "angles_deg": {"r²SCAN+rVV10": [90.0, 90.0, 91.7], "PBEsol": [90.0, 90.0, 91.8], "LDA": [90.0, 90.0, 91.8]}, "volume_per_formula_unit_A3": {"r²SCAN+rVV10": 62.25, "PBEsol": 61.9, "LDA": 60.03}, "mean_polar_shift_of_Ti_along_a_b_c_A": {"r²SCAN+rVV10": [-0.078, 0.078, -0.127], "PBEsol": [-0.081, 0.081, -0.131], "LDA": [-0.05, 0.05, -0.118]}, "polarisation_of_the_ions'_shifts_by_formal_charges_uC_per_cm2": {"r²SCAN+rVV10": 24.1, "PBEsol": 25.7, "LDA": 20.9}, "mean_angle_at_the_anions_that_join_octahedra_deg": {"r²SCAN+rVV10": 172.4, "PBEsol": 172.0, "LDA": 173.7}, "as_a_film": {"normal_along_a_b_c": [0.71, 0.71, 0.0], "mean_stress_in_the_plane_GPa": {"r²SCAN+rVV10": 5.6, "PBEsol": 5.2, "LDA": 6.1}, "energy_over_the_stress-free_cell_meV_per_formula_unit": {"r²SCAN+rVV10": 44.2, "PBEsol": 40.9, "LDA": 46.9}}, "what_explains_them_in_r²SCAN+rVV10": {"by_element": {"Ba": {"mean_bond_A": 2.82, "shortest_bond_A": 2.749, "coordination": 11.8, "largest_shift_A": 0.1, "mean_PBEsol_born_charge_along_a_b_c_e": [2.75, 2.75, 2.76]}, "Sr": {"mean_bond_A": 2.781, "shortest_bond_A": 2.665, "coordination": 11.6, "largest_shift_A": 0.15, "mean_PBEsol_born_charge_along_a_b_c_e": [2.56, 2.56, 2.6]}, "Ti": {"mean_bond_A": 1.95, "shortest_bond_A": 1.85, "coordination": 5.4, "largest_shift_A": 0.19, "mean_PBEsol_born_charge_along_a_b_c_e": [6.63, 6.63, 6.04]}, "O": {"largest_shift_A": 0.06, "mean_PBEsol_born_charge_along_a_b_c_e": [-3.08, -3.08, -2.9]}}, "framework's_bonds": {"ideal": 24, "lost": 0, "new": 0}, "valence_edge": {"over_the_mean_potential_at_the_oxygen_cores_eV": 122.23, "elements'_shares": {"O": 0.99}}, "conduction_edge": {"over_the_mean_potential_at_the_oxygen_cores_eV": 124.76, "elements'_shares": {"Ti": 0.91, "O": 0.07}}}, "changes": {"from": "perovskite SrTiO₃ with 1 Ba for Sr in 4 formula units, as a (110) film at 0% biaxial strain", "1000 over the static permittivity normal to the film": {"r²SCAN+rVV10": 3.5, "PBEsol": 2.2, "LDA": 2.2, "methods_agree_on_the_sign": "yes"}, "1000 over the mean static permittivity": {"r²SCAN+rVV10": 7.0, "PBEsol": 5.7, "LDA": 3.7, "methods_agree_on_the_sign": "yes"}, "the permittivity between fields of ±1 MV/cm normal to the film": {"r²SCAN+rVV10": -31.0, "PBEsol": -40.0, "LDA": -47.0, "methods_agree_on_the_sign": "yes"}, "the gap, in eV": {"r²SCAN+rVV10": 0.11, "PBEsol": 0.11, "LDA": 0.04, "HSE06": 0.12, "dielectric-dependent hybrid": 0.2, "methods_agree_on_the_sign": "yes"}}, "r²SCAN+rVV10_structure": {"cell_A": [[3.885, 3.885, 0.0], [4.003, -4.003, 0.0], [0.0, 0.0, -8.005]], "fractional_positions": {"Ba": "0.0000 0.9959 0.5038", "Sr": "0.0000 0.9907 0.0071; 0.5000 0.4897 0.5088; 0.5000 0.4902 0.0071", "Ti": "0.0000 0.4882 0.7632; 0.0000 0.4873 0.2574; 0.5000 0.9877 0.7634; 0.5000 0.9864 0.2569", "O": "0.0000 0.5053 0.4917; 0.0000 0.5026 0.9942; 0.2521 0.2603 0.7476; 0.5000 0.0022 0.4914; 0.2510 0.2590 0.2425; 0.5000 0.0105 0.9941; 0.2521 0.7559 0.7517; 0.2513 0.7566 0.2387; 0.7479 0.2603 0.7476; 0.7479 0.7559 0.7517; 0.7490 0.2590 0.2425; 0.7487 0.7566 0.2387"}}, "notes_on_the_results": {"doubts": ["In the LDA a vibration that carries a dipole is so soft that the static permittivity normal to the film is uncertain by more than 20%.", "The dopants have one of several orientations to the film, the same at every strain. In the stress-free cell, PBEsol's permittivity is 111 normal to this plane, and 111 to 317 over the planes that are equivalent without dopants or distortions.", "In the LDA a field of 1 MV/cm seems to switch the cell to another polarisation or form, which may even lie slightly lower, so the permittivity between the fields includes that jump, and may not be reversible.", "In r²SCAN+rVV10 and PBEsol a field of 1 MV/cm polarises it over 50% more than its static permittivity would, so it's probably driven into or near another form, and may not come back.", "In r²SCAN+rVV10, PBEsol and the LDA the cell is polar, so its permittivity may be a frozen ferroelectric's, and far from that at room temperature."]}, "run_times": ["a search with the learned potential PET-MAD, 2 runs (20 atoms): 78 to 132 s each on 16 vCPUs (AMD EPYC, Intel Xeon).", "PBEsol relaxation in VASP, 5 runs (20 atoms): 173 to 317 s each on 16 vCPUs (AMD EPYC).", "PBEsol forces on displaced atoms in VASP, 8 runs (20 atoms): 679 to 1,273 s each on 16 vCPUs (AMD EPYC, Intel Xeon).", "r²SCAN+rVV10 relaxation in VASP, 2 runs (20 atoms): 1,082 to 1,310 s each on 16 vCPUs (AMD EPYC, Intel Xeon).", "PBEsol permittivity and Born charges by perturbation theory in VASP, 3 runs (20 atoms): 628 to 1,253 s each on 16 vCPUs (AMD EPYC, Intel Xeon).", "r²SCAN+rVV10 forces on displaced atoms in VASP, 9 runs (20 atoms): 519 to 1,050 s each on 16 vCPUs (AMD EPYC, Intel Xeon).", "r²SCAN+rVV10 relaxation under constant forces in VASP, 3 runs (20 atoms): 990 to 1,343 s each on 16 vCPUs (AMD EPYC, Intel Xeon).", "r²SCAN+rVV10 levels on a fine mesh in VASP (20 atoms): 462 s on 16 vCPUs (AMD EPYC).", "PBEsol relaxation under constant forces in VASP (20 atoms): 926 s on 16 vCPUs (AMD EPYC).", "PBEsol levels on a fine mesh in VASP, 3 runs (20 atoms): 200 to 242 s each on 16 vCPUs (AMD EPYC).", "LDA relaxation in VASP, 2 runs (20 atoms): 228 to 547 s each on 16 vCPUs (AMD EPYC).", "LDA forces on displaced atoms in VASP, 2 runs (20 atoms): 447 to 569 s each on 16 vCPUs (AMD EPYC, Intel Xeon).", "LDA permittivity and Born charges by perturbation theory in VASP (20 atoms): 813 s on 16 vCPUs (AMD EPYC).", "LDA relaxation under constant forces in VASP (20 atoms): 378 s on 16 vCPUs (Intel Xeon).", "LDA levels on a fine mesh in VASP (20 atoms): 164 s on 16 vCPUs (AMD EPYC).", "HSE06 single point in VASP, 2 runs (20 atoms): 311 to 406 s each on 32 vCPUs (AMD EPYC, Intel Xeon).", "dielectric-dependent hybrid single point in VASP (20 atoms): 426 s on 32 vCPUs (AMD EPYC)."]}